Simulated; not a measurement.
{"formula": "SrLa2Ag3", "space_group": "P4/mmm", "property": "optical response and colour of a metal", "method": {"name": "r²SCAN", "program": "dft", "known_error": "In our tests on 21 metals, its reflectance near 633 nm missed the measured one by 4 percentage points in the median, but by 19 to 28 in copper, TiN and AuAl₂, and in an earlier test by 38 in VN."}, "notes": ["The spectrum is that of independent particles, without local fields or spin–orbit coupling. The free electrons' damping isn't calculated, but taken as 0.1 eV. The transitions between bands are smeared by 0.1 eV, and their lifetimes, which would smooth peaks and dips, are left out.", "A reflectance is a flat surface's at normal incidence, and the colour is that of its mirror reflection in daylight. They and ε are means over polarisations. The film is free-standing and has that mean ε, and the sunlight is AM1.5G. The sphere is far smaller than the wavelength, and a value for a range is a mean over photon energy.", "r²SCAN puts the filled d bands of Ag too high, so any transitions from them begin too low, in a true metal by some tenths of an eV. r²SCAN misplaces the f levels of La, so the transitions from or to them are unreliable.", "The lowest plasmon is taken as the first energy at which ε₁ rises through zero with an ε₂ under 2, or under 5 if that zero is sharp. The strongest peak of energy loss can lie far higher. Over 8 eV ε₁ often grazes zero, so the plasmon can be many eV wide, and another zero could have counted. Its energy hasn't been tested against measurement."], "values": {"unscreened_plasma_energy_of_free_electrons_eV": 4.27, "least_unscreened_plasma_energy_over_polarisations_eV": 3.47, "polarisation_of_plasmon_and_onset": "across c", "lowest_plasmon_eV": 10.55, "interband_onset_eV": null, "reflectance_percent": {"450 nm": 41, "550 nm": 51, "633 nm": 52, "650 nm": 52}, "permittivity_at_633_nm": {"ε1": -3.7, "ε2": 11}, "interband_ε2": {"0.5 eV": 45, "0.75 eV": 39, "1 eV": 26, "1.25 eV": 15, "1.5 eV": 11, "2 eV": 10, "3 eV": 7.2, "5 eV": 5.6}, "plasmonic_quality_−ε1/ε2_at_633_nm": 0.34, "colour_CIELAB": {"L*": 75, "a*": 0, "b*": 9, "C*": 9}, "sunlight_absorbed_by_an_opaque_piece_percent": 42, "daylight_through_a_10_nm_film_percent": 43, "width_of_hyperbolic_range_eV": 0.0, "absorption_of_a_small_sphere_in_water_um2_per_um3": {"400 to 700 nm": 30, "700 to 1350 nm": 8.6}, "mean_interband_ε2_from_800_to_2500_nm": 26}, "structure": {"cell": {"a": 3.838, "c": 11.587}, "sites": [["Sr", "1a", 0, 0, 0], ["La", "2g", 0, 0, 0.3348], ["Ag", "1d", 0.5, 0.5, 0.5], ["Ag", "2h", 0.5, 0.5, 0.1823]], "relaxed_in": "r²SCAN", "starting_structure": "a calculated one from the Alexandria database"}, "ground_state": {"method": "r²SCAN", "program": "dft", "energy_above_hull_meV_per_atom": 19, "magnetic_order": "none"}, "notes_on_the_results": {"notes": ["The free electrons' plasma energy is 4.27 eV (4.6 across c and 3.5 along c). The plasmon is given for light polarised across c, where the crystal conducts best. That polarisation's ε₁ first rises through zero at 3.96 eV, but with an ε₂ of 4.8 that is too damped to count as a plasmon. With such a loss a zero counts only if its width is under a fifth of its energy, and this one's width is 2.83 eV. The lowest zero that is sharp, or has little loss, is the plasmon at 10.55 eV.", "For light polarised across c, the ε₂ of the transitions between bands is already over 1 at 0.3 eV, the lowest energy that is looked at, so no onset is given. A clear window, in which it stays under 1 just above the plasmon, is looked for only where the plasmon lies under 5 eV.", "At 633 nm, depending on the polarisation, it reflects 53% across c and 51% along c, a contrast of 2 points.", "The absorption of a small sphere of it in water has no strong, clear peak between 0.5 and 5 eV, but rises to 68 μm² per μm³ by 5 eV. The sphere's plasmon needs ε₁ near −3.5 and a small ε₂.", "From 3.96 eV to 4.60 eV, ε₁ is negative for one polarisation and positive for another, and that is the widest of several such stretches. But to count as hyperbolic it has to be larger in size than ε₂ in both, and no such range is 0.05 eV wide. Within that stretch it comes nearest at 4.28 eV, where ε is 0.90 + 5.1i across c and −0.81 + 5.6i along c."]}, "run_times": {"this_property": ["r²SCAN single point with independent-particle optics (6 atoms, 384 k-points, 192-point k-mesh for the optics, 123 bands, k·p interpolation between the k-points): 75 s on 4 vCPUs (AMD EPYC)."]}}